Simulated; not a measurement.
{"property": "migration barrier of a dopant or an impurity", "host": "GeO2", "host_structure": "rutile", "guest": "Ag", "defect": "interstitial Ag", "charge": 2, "unpaired_electrons": 1, "choice_of_charge": "A rough first look in r²SCAN tried the charges +2, +1 and 0, and set aside 0, for which it had no lowest form that held its carriers. This one was taken as the lowest of the rest over part of the gap. It needn't be the stable one at a given Fermi level.", "definition": "The highest point of the lowest path that was found on which the guest can travel without end in at least one direction, counted from the defect's lowest form (a form is a relaxed local minimum), at a fixed charge and spin. As for diffusion in equilibrium, the path needn't pass through that form, though a guest that starts there has to get out of it first. The guest may take a host atom's site while that atom stays beside it (within 3.3 Å for the lowest form, unless the path has a lower one, and about 4.7 Å on the way, or 0.3 Å more in the larger cell). It leaves out the energy to form the defect, and any trapping at others.", "method": "Plane-wave PAW DFT in our DFT code, on the host's r²SCAN lattice, with the supercell fixed and all atoms free. Forms were relaxed from many starts and joined by climbing-image elastic bands, in r²SCAN at 420 eV, in 96 sites with one mean-value k-point. The search then went on from its low forms and hops in 288 sites with one mean-value k-point. In all it took 90 relaxations and 50 bands in r²SCAN. r²SCAN's barrier is from single points on the deciding structures, at 520 eV with 2×2×2 k-points. HSE06's adds to each of those the change from r²SCAN to HSE06 in the 96-site cell, where both relaxed the forms and the bands. HSE06 had no search of its own. The number of unpaired electrons was held, and a path on which it changes could be lower. A charged cell has a uniform background, and no correction, which would nearly cancel in a barrier. There is no zero-point, thermal, spin–orbit or added dispersion term.", "known_errors": "Against measured barriers of interstitials, r²SCAN missed 13 in covalent semiconductors, mostly silicon, by 0.11 eV on average (at worst 0.75 too low); 5 of H, Li and He in TiO₂, SnO₂ and In₂O₃ by 0.42 eV on average (at worst 1.15 too low); and 10 loosely measured ones, most in nitrides, by 0.43 eV on average (at worst 1.15 too low). HSE06 did about as well. None was of a halogen or in HfO₂, ZrO₂ or Al₂O₃, and a measured barrier can include trapping or be along a harder direction. The search can miss a lower form or path. A second one, with other random starts and twice the effort, moved 3 of 97 barriers by over 0.1 eV. VASP, on the same structures, came within 0.02 eV of 18 r²SCAN barriers of closed-shell defects in hosts with a gap, on average, and 0.11 at worst.", "migration_barrier_eV": {"r2SCAN": 0.31, "HSE06": 0.33}, "r2SCAN_barrier_is_for_travel": "along [0 0 1]", "directions": {"about": "These are r²SCAN's as relaxed, and those by extent count from form A. Directions and planes are in the conventional cell, and stand for their equivalents, which together may span more dimensions than one path does. All but the lowest had a lighter search, and so are upper bounds.", "r2SCAN_barriers_by_extent_of_travel_eV": {"along [0 0 1]": 0.31, "in all three dimensions": 1.88}}, "path": {"about": "Structures and energies here are r²SCAN's as relaxed, before the final single points, and energies count from form A. A letter stands for all of a form's copies by symmetry, and a hop may be taken either way. Up to five of the lowest forms are listed, with those on the path. Other atoms than those named may lie well off their sites.", "forms": {"A": {"r2SCAN_energy_eV": 0.0, "is": "Ag between the sites. Nearest to the guest are 2 O at 1.97 Å and 4 O at 2.23 to 2.24 Å."}, "B": {"r2SCAN_energy_eV": 0.43, "is": "Ag between the sites, with a displaced Ge atom 2.5 Å from it. Nearest to the guest are 3 O at 1.95 to 1.99 Å and 1 O at 2.29 Å."}, "C": {"r2SCAN_energy_eV": 0.54, "is": "Ag between the sites. Nearest to the guest are 4 O at 1.95 to 2.10 Å."}}, "hops": [{"hop": 1, "between": ["A", "A"], "largest_moves": "Ag by 1.4 Å", "r2SCAN_energies_along_it_eV": [0.0, 0.1, 0.31, 0.1, 0.0], "is_the_highest": true}], "a_sequence_of_hops_that_repeats": [1], "at_the_highest_saddle": "Nearest to the guest are 4 O at 2.05 Å."}, "r2SCAN_as_relaxed_by_sites_in_the_supercell_eV": {"96": 0.3, "288": 0.31, "96, for the larger cell's form and saddle": 0.3}, "structures": {"about": "The cells are the host's r²SCAN ones. The atoms are those within 4.5 Å of the guest, in Å from it, as r²SCAN relaxed them. The saddle needn't lie beside the lowest form.", "space_group": "P4_2/mnm (136)", "conventional_cell_ang": [[4.41, 0.0, 0.0], [0.0, 4.41, 0.0], [0.0, 0.0, 2.87]], "supercell_ang": [[8.821, 8.821, 8.609], [8.821, -8.821, -8.609], [-8.821, 8.821, -8.609]], "lowest_form": ["Ag 0.00 0.00 0.00", "O -0.99 -1.70 0.00", "O 0.99 1.70 0.00", "O 1.47 -0.94 -1.40", "O -1.47 0.94 -1.40", "O -1.47 0.94 1.40", "O 1.47 -0.94 1.40", "Ge -2.56 0.12 0.00", "Ge 2.56 -0.12 0.00", "Ge -0.02 -2.43 -1.46", "Ge 0.02 2.43 -1.46", "Ge -0.02 -2.43 1.46", "Ge 0.02 2.43 1.46", "O -0.83 -1.37 -2.79", "O 0.83 1.37 -2.79", "O -0.83 -1.37 2.80", "O 0.83 1.37 2.80", "O 0.90 -3.15 0.00", "O -0.90 3.15 0.00", "O -3.11 -0.85 -1.43", "O 3.11 0.85 -1.43", "O -3.11 -0.85 1.43", "O 3.11 0.85 1.43", "Ge -2.21 0.01 -2.85", "Ge 2.22 -0.01 -2.85", "Ge -2.21 0.01 2.86", "Ge 2.21 -0.01 2.86", "O -3.69 1.45 0.00", "O 3.69 -1.45 0.00", "O -1.37 -3.67 -1.45", "O 1.37 3.67 -1.45", "O -1.37 -3.67 1.45", "O 1.37 3.67 1.45", "O -0.87 3.11 -2.88", "O 0.87 -3.11 -2.88", "O -0.87 3.11 2.89", "O 0.87 -3.11 2.89"], "highest_saddle": ["Ag 0.00 0.00 0.00", "O -1.64 1.01 0.70", "O 1.64 -1.01 0.70", "O -1.01 -1.64 -0.70", "O 1.01 1.64 -0.70", "O -0.84 -1.37 2.06", "O 0.84 1.38 2.06", "O -1.37 0.84 -2.06", "O 1.37 -0.84 -2.06", "Ge 0.08 2.53 0.74", "Ge -0.08 -2.53 0.74", "Ge 2.53 -0.08 -0.74", "Ge -2.53 0.08 -0.74", "Ge 2.30 -0.01 2.15", "Ge -2.30 0.01 2.15", "Ge -0.01 -2.30 -2.15", "Ge 0.01 2.30 -2.15", "O -3.13 -0.88 0.71", "O 3.13 0.88 0.71", "O 0.88 -3.13 -0.71", "O -0.88 3.13 -0.71", "O 1.35 -0.85 3.54", "O -1.35 0.85 3.54", "O -0.85 -1.35 -3.54", "O 0.85 1.35 -3.54", "O 0.86 -3.12 2.16", "O -0.86 3.12 2.16", "O -3.12 -0.86 -2.16", "O 3.12 0.86 -2.16", "O 3.70 -1.42 -0.73", "O -1.42 -3.70 0.73", "O 1.42 3.70 0.73", "O -3.70 1.42 -0.73", "Ge -0.01 -2.19 3.57", "Ge 0.01 2.19 3.57", "Ge -2.19 0.01 -3.57", "Ge 2.19 -0.01 -3.57", "O 3.63 -1.36 2.15", "O -3.63 1.36 2.15", "O -1.36 -3.63 -2.15", "O 1.36 3.63 -2.15"]}, "warnings_in_any_run_including_those_set_aside": {"cutoff_below_recommended": "The cutoff of 420 eV is below the recommended 500 eV.", "lost_moment": "An atom or the cell lost its initial magnetic moment.", "changed_spin": "The magnetic moment of an atom or the cell changed by 0.1 Bohr magnetons between two SCF runs.", "changed_orbitals": "An atom's p, d or f electrons moved to other orbitals or atoms between two SCF runs.", "neb_electronic_states": "The barrier may be based on energies from two different electronic states.", "neb_end_point": "The first end point is at least 0.272 eV higher than another geometry on the same side of the energy maximum, so the barrier from this end point is underestimated."}, "run_times": ["a first look at one charge, with several r²SCAN relaxations side by side, in our DFT code (97 atoms): 475 s on 16 vCPUs (AMD EPYC).", "a stretch of the search, which is many r²SCAN relaxations and elastic bands, in our DFT code, 2 runs (97 atoms): 4,800 to 6,331 s each on 16 vCPUs (AMD EPYC).", "r²SCAN single point, in our DFT code, 2 runs (97 atoms): 24 to 25 s each on 16 vCPUs (AMD EPYC).", "a stretch of the search, which is many r²SCAN relaxations and elastic bands, in our DFT code (289 atoms): 3,130 s on 32 vCPUs (AMD EPYC).", "r²SCAN single point, at the higher cutoff and on the finer mesh, in our DFT code, 2 runs (289 atoms): 807 to 1,004 s each on 16 vCPUs (AMD EPYC).", "relaxations in r²SCAN and then in HSE06, in our DFT code (97 atoms): 172 s on 16 vCPUs (AMD EPYC).", "elastic bands in r²SCAN and then in HSE06, with their ends' relaxations, in our DFT code (97 atoms): 748 s on 16 vCPUs (AMD EPYC).", "HSE06 single point, in our DFT code (97 atoms): 161 s on 16 vCPUs (AMD EPYC)."]}